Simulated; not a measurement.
{"material": "amorphous Al₂O₃", "defect": "Ga in place of Al", "method": "These results are calculated by density functional theory, in the hybrid HSE06 unless a key names another functional. The film is modelled by 6 periodic cells, with no surface, which were chosen from 8 for a low energy and a wide gap. First the learned potential PET-MAD-S 1.6 quenched them from the melt at about 60 K/ps, with springs to keep hot anions from pairing. r²SCAN then aged each by keeping whichever of over 100 local disturbances lowered it, and r²SCAN+rVV10 relaxed it to zero stress. Plain r²SCAN then relaxed its atoms once more. Each site is a random Al atom of a cell. The film only relaxes about the defect, and isn't melted or annealed with it, so an impurity that was there during growth may be bonded otherwise. Our plane-wave PAW DFT code relaxed each charge at fixed volume and spin, first in r²SCAN (500 eV) from distorted starts and from the neighbouring charges' structures, and then in HSE06 (450 eV) from the best of those, at the k-point (¼, ¼, ¼), with Γ too for the band edges. Spin–orbit coupling and zero-point motion are left out. Charged cells have Kumagai and Oba's correction, and vertical levels that of Gake et al., both in our own code, with the film's dielectric constants from perturbation theory in r²SCAN, at Γ in one to three of its cells.", "known_error": "In our tests, mostly on vacancies, H and main-group guests in oxides and nitrides, a site's thermodynamic level in HSE06 moved by 0.05 eV in VASP at the same structures (root mean square), by 0.2 in a cell four times as large, and by 0.2 with 60% more starts, which moved a mean of six sites by 0.1. Most hardly moved, and a few by 1 eV or more. Those starts moved HSE06's vertical levels by 0.4 eV, and formation energies in both HSE06 and r²SCAN by 0.2, apart from two sites in Si₃N₄. Where we compared them, HSE06's gaps of such cells lay from about 1.5 eV under measured ones (SiO₂ and AlN) to about 1 over (Nb₂O₅), so whether a level near an edge is in a real film's gap isn't settled.", "check_against_measurements": "In HSE06, eleven vertical levels in amorphous oxides were 0.9 eV from measured absorption, photoemission and detrapping energies (root mean square), which misses our bar of 0.6, though an absorption also has the attraction that these leave out. The error in a change was 1.2 eV, against 2.1 for predicting none. HSE06's thermodynamic levels in two silicate glasses failed against redox potentials in melts: under 80% of pairs were in order, and changes were worse than predicting none. A melt compensates each charge and these cells don't, and the errors follow the defect's charge, by about 1 eV for each unit.", "definitions": "A level is the Fermi level at which two relaxed charges are equal in energy, whatever barrier lies between them. A vertical level keeps the atoms of its first charge, and has no attraction between electron and hole. Each method's edges are its own highest filled and lowest empty levels of the same cell with nothing added. They can be tail states, and they and the film's own traps can lie on the miscoordinated atoms that a fast quench leaves. U is the level at which a charge gains an electron less that at which it loses one. It is given only at sites where every carrier is on or beside the defect, and the spin on the Ga changes in both steps with no bond between anions made or broken, so its mean needn't be the difference of the mean levels. A carrier counts as spread if under about half of it lies in a sphere of 15 atoms' volume. So small a cell can't hold a shallow, hydrogen-like state. A state with no unpaired electron is spin-restricted. Each method has its own state of each charge, which is the lowest that it found, except that one with a spread carrier has to be 0.7 eV lower to count, and one with a carrier trapped elsewhere 0.5 eV. Charges that weren't tried can be lower, as the film itself can trap further carriers. A bond is any contact within 0.45 Å of the covalent radii's sum that no third atom bridges at over 80°. Formation energies have the Fermi level at the method's own valence edge, and exchange atoms with α-Ga and fcc Al. They leave out what the glass itself gained, where undoing the defect shows a gain. If the Ga held all the change, its formal valence would be the charge plus 3. An atom's spin or share is that in its Voronoi cell.", "charges_tried": ["+1", "0", "−1", "−2"], "site": "4 of 6", "place_angstrom": [7.16, 7.53, 7.83], "bonds_of_the_Al_that_was_there_in_r2scan": "O at 1.77, O at 1.79, O at 1.82, O at 1.86, O at 2.01 Å", "the_host_cells_atoms_by_number_of_bonds_in_r2scan": {"Al": {"4": 21, "5": 19, "6": 4}, "O": {"2": 3, "3": 55, "4": 8}}, "structure_before_relaxing_made_from_the_r2scan_host": {"lattice_angstrom": [[10.424, -0.027, -0.093], [-0.027, 10.313, 0.183], [-0.093, 0.183, 10.787]], "positions_angstrom": {"Al1": [9.85, 7.89, 7.23], "Al2": [8.38, 10.27, 3.46], "Al3": [8.18, 6.14, 5.24], "Al4": [0.93, 5.05, 7.98], "Al5": [5.69, 5.9, 3.45], "Al6": [1.79, 2.8, 6.66], "Al7": [2.08, 7.62, 9.2], "Al8": [0.08, 8.21, 1.06], "Al9": [9.79, 3.28, 1.02], "Al10": [8.71, 2.98, 4.95], "Al11": [10.12, 2.55, 9.22], "Al12": [8.47, 6.77, 2.45], "Al13": [10.08, 0.54, 0.66], "Al14": [3.24, 4.98, 10.33], "Al15": [7.33, 9.26, 1.21], "Al16": [2.07, 2.69, 1.3], "Al17": [3.7, 8.1, 3.71], "Al18": [0.57, 10.31, 8.27], "Al19": [4.55, 8.71, 7.82], "Al20": [1.11, 3.77, 4.0], "Al21": [7.0, 4.53, 1.14], "Al22": [7.27, 2.22, 7.83], "Al23": [0.56, 6.94, 4.16], "Al24": [3.09, 0.66, 7.78], "Al25": [1.94, 8.87, 6.0], "Al26": [5.42, 0.74, 9.89], "Al27": [2.8, 9.81, 0.2], "Al28": [8.32, 0.25, 6.35], "Al29": [4.83, 7.76, 10.85], "Al30": [5.78, 5.76, 9.36], "Al31": [1.36, 9.85, 2.83], "Al32": [8.49, 5.01, 8.98], "Al33": [4.83, 2.98, 2.82], "Al34": [5.96, 4.3, 5.68], "Al35": [7.58, 2.14, 2.01], "Al36": [8.29, 9.9, 9.42], "Al37": [4.92, 10.07, 2.38], "Al38": [0.58, 5.84, 0.12], "Al39": [6.44, 8.54, 5.09], "Al40": [3.32, 6.19, 6.44], "Al41": [2.79, 5.4, 2.52], "Al42": [4.75, 3.17, 8.2], "Al43": [2.83, 1.24, 3.98], "O44": [5.56, 4.17, 3.92], "O45": [1.97, 10.01, 4.57], "O46": [4.52, 1.31, 3.33], "O47": [7.72, 4.46, 5.35], "O48": [6.88, 5.97, 2.14], "O49": [10.33, 3.52, 5.09], "O50": [4.58, 10.24, 8.76], "O51": [5.96, 8.41, 6.79], "O52": [3.22, 9.2, 2.4], "O53": [8.24, 1.85, 3.64], "O54": [3.39, 2.39, 7.51], "O55": [9.81, 0.73, 9.14], "O56": [4.82, 5.53, 5.99], "O57": [9.09, 9.28, 0.43], "O58": [5.7, 8.5, 1.32], "O59": [8.51, 8.28, 8.72], "O60": [3.24, 8.37, 10.4], "O61": [0.69, 3.5, 2.28], "O62": [7.19, 5.14, 10.3], "O63": [3.4, 7.29, 7.88], "O64": [0.7, 7.7, 10.39], "O65": [2.95, 3.34, 10.73], "O66": [8.33, 1.98, 6.3], "O67": [3.35, 9.64, 6.79], "O68": [8.52, 3.22, 8.68], "O69": [0.81, 8.07, 2.81], "O70": [9.85, 5.92, 7.98], "O71": [3.28, 3.71, 2.51], "O72": [7.43, 0.41, 7.87], "O73": [9.67, 6.57, 1.18], "O74": [8.33, 7.39, 6.39], "O75": [7.07, 5.76, 8.03], "O76": [0.75, 3.31, 8.11], "O77": [4.43, 4.73, 8.86], "O78": [4.77, 5.8, 0.14], "O79": [2.07, 4.93, 6.65], "O80": [6.86, 10.19, 10.44], "O81": [9.73, 9.74, 6.96], "O82": [2.08, 0.24, 9.22], "O83": [9.32, 6.28, 3.92], "O84": [8.41, 3.87, 1.92], "O85": [2.13, 5.55, 0.95], "O86": [8.74, 1.76, 0.73], "O87": [8.11, 8.49, 2.66], "O88": [1.13, 9.77, 0.95], "O89": [5.97, 3.09, 6.9], "O90": [7.7, 9.79, 5.05], "O91": [1.84, 5.76, 9.33], "O92": [1.09, 8.53, 7.98], "O93": [2.3, 2.68, 4.87], "O94": [6.9, 0.36, 2.12], "O95": [0.58, 2.12, 0.19], "O96": [2.08, 1.26, 2.37], "O97": [9.89, 4.59, 10.34], "O98": [0.5, 7.74, 5.73], "O99": [5.18, 9.02, 3.98], "O100": [2.96, 7.53, 5.2], "O101": [1.43, 1.04, 6.93], "O102": [5.89, 2.27, 9.2], "O103": [5.72, 7.63, 9.23], "O104": [1.58, 5.5, 3.81], "O105": [10.02, 0.15, 2.51], "O106": [4.37, 0.39, 0.47], "O107": [6.69, 6.85, 4.54], "O108": [6.06, 3.04, 1.57], "O109": [4.11, 6.49, 2.99], "Ga110": [7.16, 7.53, 7.83]}}, "gap_in_hse06_ev": 5.44, "gap_in_r2scan_ev": 4.34, "levels": [{"charges": "+1/0", "above_valence_edge_in_hse06_ev": 0.22, "below_conduction_edge_in_hse06_ev": 5.21, "above_valence_edge_in_r2scan_ev": -0.32, "notes_on_hse06": ["Here the spin changes on the atoms beside the Ga, and hardly on the Ga itself."]}, {"charges": "0/−1", "above_valence_edge_in_hse06_ev": 6.03, "below_conduction_edge_in_hse06_ev": -0.59, "above_valence_edge_in_r2scan_ev": 5.09, "notes_on_hse06": ["Here it lies above the conduction edge, so charge −1 is at best metastable."]}, {"charges": "−1/−2", "above_valence_edge_in_hse06_ev": 4.39, "below_conduction_edge_in_hse06_ev": 1.05, "above_valence_edge_in_r2scan_ev": 3.55}, {"charges": "0/−2", "above_valence_edge_in_hse06_ev": 5.21, "below_conduction_edge_in_hse06_ev": 0.23, "above_valence_edge_in_r2scan_ev": 4.32}], "vertical_levels": [{"from_charge": "+1", "to_charge": "0", "above_valence_edge_in_hse06_ev": 2.19, "below_conduction_edge_in_hse06_ev": 3.25}, {"from_charge": "−1", "to_charge": "0", "above_valence_edge_in_hse06_ev": 3.33, "below_conduction_edge_in_hse06_ev": 2.11}, {"from_charge": "−1", "to_charge": "−2", "above_valence_edge_in_hse06_ev": 6.31, "below_conduction_edge_in_hse06_ev": -0.87, "notes_on_hse06": ["Here it lies within the conduction band."]}, {"from_charge": "−2", "to_charge": "−1", "above_valence_edge_in_hse06_ev": 2.28, "below_conduction_edge_in_hse06_ev": 3.16}], "u_by_charge_in_hse06_ev": {"−1": -1.64}, "states_in_hse06": [{"charge": "+1", "unpaired_electrons": 1, "carriers": "on or beside the defect", "lowest_of_the_charges_tried_at_fermi_levels": "below 0.22 eV", "formation_energy_in_r2scan_ev": 3.47, "correction_included_in_hse06_ev": 0.29, "bonds_of_the_added_Ga": "O at 1.84, O at 1.87, O at 1.91, O at 1.91, O at 2.04 Å", "atoms_with_most_spin": [{"atom": "O59", "spin": 0.5, "from_the_added_atom_angstrom": 1.9, "bonds": "Al at 1.83, Ga at 1.91, Al at 2.17 Å"}, {"atom": "O81", "spin": 0.47, "from_the_added_atom_angstrom": 3.2, "bonds": "Al at 1.77, Al at 1.93, Al at 1.93 Å"}], "other_minima": [{"uncorrected_energy_over_this_in_hse06_ev": -0.28, "unpaired_electrons": 1, "carriers": "some trapped elsewhere in the film"}, {"uncorrected_energy_over_this_in_hse06_ev": 0.7, "unpaired_electrons": 1}], "unpaired_electrons_tried_in_either_method": [1], "starts": {"HSE06": 3, "r²SCAN": 9}, "largest_force_ev_per_angstrom": 0.026, "relaxed_positions_of_atoms_that_moved_over_0.15_angstrom": {"Al1": [9.97, 7.72, 7.16], "Al6": [1.63, 2.68, 6.6], "O49": [10.4, 3.4, 5.17], "O59": [8.58, 8.42, 8.68], "O81": [9.55, 9.6, 7.15], "O101": [1.31, 0.91, 6.93]}}, {"charge": "0", "unpaired_electrons": 0, "lowest_of_the_charges_tried_at_fermi_levels": "above 0.22 eV and below 5.21 eV", "formation_energy_in_r2scan_ev": 3.15, "bonds_of_the_added_Ga": "O at 1.84, O at 1.85, O at 1.88, O at 1.93, O at 2.07 Å", "unpaired_electrons_tried_in_either_method": [0], "starts": {"HSE06": 2, "r²SCAN": 8}, "largest_force_ev_per_angstrom": 0.007}, {"charge": "−1", "unpaired_electrons": 1, "carriers": "on or beside the defect", "formation_energy_in_r2scan_ev": 8.23, "correction_included_in_hse06_ev": 0.12, "bonds_of_the_added_Ga": "O at 1.92, O at 1.95, O at 1.98, O at 2.17, O at 2.26 Å", "atoms_with_most_spin": [{"atom": "Ga110", "spin": 0.37}, {"atom": "O75", "spin": 0.13, "from_the_added_atom_angstrom": 2.2, "bonds": "Al at 1.91, Al at 1.96, Al at 1.98, Ga at 2.17 Å"}, {"atom": "O59", "spin": 0.12, "from_the_added_atom_angstrom": 1.9, "bonds": "Al at 1.76, Al at 1.90, Ga at 1.92 Å"}], "other_minima": [{"uncorrected_energy_over_this_in_hse06_ev": -0.38, "unpaired_electrons": 1, "carriers": "some trapped elsewhere in the film"}], "unpaired_electrons_tried_in_either_method": [1], "starts": {"HSE06": 2, "r²SCAN": 12}, "largest_force_ev_per_angstrom": 0.029, "relaxed_positions_of_atoms_that_moved_over_0.15_angstrom": {"Al1": [9.9, 8.18, 7.06], "Al5": [5.7, 5.82, 3.62], "Al32": [8.36, 4.97, 8.88], "Al34": [6.12, 4.58, 6.13], "O56": [4.78, 5.63, 5.86], "O59": [8.84, 8.53, 8.6], "O70": [9.74, 5.71, 7.96], "O75": [6.78, 5.4, 7.78], "O81": [9.82, 9.96, 6.76], "O103": [5.51, 7.59, 9.26], "Ga110": [7.37, 7.48, 7.98]}}, {"charge": "−2", "unpaired_electrons": 0, "carriers": "on or beside the defect", "lowest_of_the_charges_tried_at_fermi_levels": "above 5.21 eV", "formation_energy_in_r2scan_ev": 11.78, "correction_included_in_hse06_ev": 0.67, "bonds_of_the_added_Ga": "O at 1.89, O at 1.95, O at 2.04, Al at 2.39 Å", "other_minima": [{"uncorrected_energy_over_this_in_hse06_ev": 0.28, "unpaired_electrons": 0}], "unpaired_electrons_tried_in_either_method": [0, 2], "starts": {"HSE06": 2, "r²SCAN": 20}, "largest_force_ev_per_angstrom": 0.029, "relaxed_positions_of_atoms_that_moved_over_0.15_angstrom": {"Al1": [9.9, 8.2, 6.98], "Al6": [1.93, 2.79, 6.75], "Al11": [10.23, 2.43, 9.27], "Al19": [4.63, 8.6, 7.93], "Al21": [6.64, 4.67, 0.95], "Al22": [7.25, 2.38, 7.81], "Al25": [2.1, 8.8, 6.05], "Al29": [4.77, 7.55, 10.95], "Al30": [5.96, 5.73, 8.79], "Al32": [8.44, 4.74, 8.94], "Al33": [4.75, 3.04, 2.95], "Al34": [6.05, 4.23, 5.92], "Al35": [7.46, 2.24, 1.95], "O44": [5.43, 4.23, 4.07], "O49": [10.28, 3.61, 4.94], "O54": [3.39, 2.39, 7.71], "O56": [4.89, 5.44, 6.37], "O59": [8.77, 8.48, 8.52], "O60": [3.18, 8.24, 10.51], "O62": [7.12, 5.25, 10.13], "O68": [8.61, 2.96, 8.9], "O70": [9.7, 5.59, 7.96], "O71": [3.16, 3.72, 2.63], "O74": [8.52, 7.42, 6.23], "O75": [6.91, 4.37, 7.8], "O78": [4.78, 5.59, 0.56], "O81": [9.83, 9.97, 6.72], "O84": [8.18, 3.91, 1.66], "O89": [5.73, 2.67, 6.65], "O100": [3.09, 7.46, 5.25], "O101": [1.6, 1.02, 6.91], "O103": [5.39, 7.47, 9.3], "O108": [5.9, 3.1, 1.62], "Ga110": [7.41, 7.37, 7.83]}}]}